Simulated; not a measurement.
{"formula": "TlCrO4", "space_group": "Pnma", "property": "effective masses", "method": {"name": "r²SCAN without spin–orbit coupling or phonons, as the bare bands' conductivity masses, averaged over each edge's carriers at 300 K", "program": "The DFT code and BoltzTraP2 26.3.1"}, "notes": ["A carrier's mass is the harmonic mean over directions.", "The distance to the next band is the least at one k-point, among the states within 0.1 eV of the edge.", "Coordinates of k are in the reciprocal axes of the conventional cell.", "The remaining notes are on the crystal's structure and ground state.", "The gap in r²SCAN is typically 20 to 30% too narrow, by our tests."], "caution": "Some of these results are doubtful; see the notes after them.", "values": {"electron_mass_mₑ": 3.6, "electron_masses_by_direction_mₑ": {"along b": 1.4, "along a": 13, "along c": 23}, "electron_density_of_states_mass_mₑ": 7.7, "effective_density_of_conduction_states_at_300_K_per_cm3": 5.4e+20, "conduction_bottom_at": "near k = (0, 0.47, 0)", "distance_to_the_next_conduction_band_eV": 0.0, "hole_mass_mₑ": 4.6, "hole_masses_by_direction_mₑ": {"along a": 2.6, "along c": 4.8, "along b": 15}, "hole_density_of_states_mass_mₑ": 5.9, "effective_density_of_valence_states_at_300_K_per_cm3": 3.6e+20, "valence_top_at": "Γ", "distance_to_the_next_valence_band_eV": 0.0}, "structure": {"cell": {"a": 14.868, "b": 5.702, "c": 8.711}, "sites": [["Tl", "4c", 0.1063, 0.25, 0.1796], ["Tl", "4c", 0.3717, 0.25, 0.0466], ["Cr", "4c", 0.0323, 0.25, 0.7791], ["Cr", "4c", 0.2851, 0.25, 0.4804], ["O", "4c", 0.0221, 0.25, 0.9665], ["O", "4c", 0.1343, 0.25, 0.7279], ["O", "4c", 0.1833, 0.25, 0.4034], ["O", "4c", 0.3589, 0.25, 0.3488], ["O", "8d", 0.0183, 0.5128, 0.2962], ["O", "8d", 0.2036, 0.5096, 0.0874]], "relaxed_in": "r²SCAN", "starting_structure": "a calculated one from the Materials Project"}, "ground_state": {"method": "r²SCAN", "program": "dft", "energy_above_hull_meV_per_atom": 0, "magnetic_order": "none"}, "notes_on_the_results": {"on_the_method": {"known_error": "We have no test on bands as narrow as its electrons' and holes', whose masses depend strongly on the functional, and whose real carriers often hop as small polarons."}}, "run_times": {"this_property": ["r²SCAN single point with band energies, 6 runs (48 atoms, 12 k-points): from 8 s (bands at 4 k-points) to 3.2 min (bands at 320 k-points) on 16 vCPUs, summing to 8.7 min.", "r²SCAN single point with band energies (48 atoms, 12 k-points, bands at 1 k-point): 17 s on 4 vCPUs (Intel Xeon).", "BoltzTraP2, band interpolation and Boltzmann transport (48 atoms, 22 bands, 380 irreducible k-points): 12 s on 4 vCPUs (Intel Xeon).", "Together these used 2.3 vCPU-hours."]}}